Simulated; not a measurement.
{"formula": "Sc4CuZnAl2", "space_group": "R-3m", "property": "orbital make-up of the electronic states", "method": {"name": "r²SCAN, with Löwdin's projections of the states", "program": "our DFT code", "known_error": "In our tests on 61 crystals, our DFT code and VASP agreed within 0.05 eV on a centre and 1 point on a share nine times in ten, but another choice of orbitals often changes a share by 10 to 60% of itself, and typically moves a centre by 0.1 eV, or by 0.3 for an early metal's d and 0.7 for a metal's p."}, "notes": ["Our DFT code projects the states on free atoms' orbitals, made orthogonal by Löwdin's method, and our own script averages over energy, so counts and shares are approximate.", "A shell's centre is the mean energy of the middle 80% of its filled states, over all its element's atoms, and its marks are the means around their 10% and 90% points. Its count includes its share of the bonds, so a formally empty shell has one too.", "In our tests against measurement (in arXiv:1505.05245 and arXiv:2007.11150), r²SCAN put the d states of Zn and Cd 1.6 to 3.2 eV too high.", "Energies are from the Fermi level, and states are counted down to −12 eV, or −17 for Sc 3d, Zn 3d and Al 3p. A shell may have gaps between its marks, so its centre is a mean and needn't be a level. Weight in a distant band can pull a mark far out, and the centre too.", "Densities of states are of both spins, and are converged to about 5%, except beside narrow peaks and in dips. Those at the Fermi level are averaged over about 0.1 eV, so beside a steep edge they take in its tail.", "The rest of the states lies in shells that aren't named, such as most elements' outer s, or in no orbital, as between the atoms. Most metals' empty p shells aren't projected on, so their neighbours' counts and shares take in part of that weight.", "The d shell of Sc is wide enough to take in part of the neighbours' states, so its weight in the filled states and at the Fermi level can be too high."], "values": {"filled_shells": {"Sc 3d": {"electrons_per_atom": 2.0, "centre_eV": -1.72, "lower_mark_eV": -4.4, "upper_mark_eV": -0.2}, "Cu 3d": {"electrons_per_atom": 9.7, "centre_eV": -3.13, "lower_mark_eV": -3.4, "upper_mark_eV": -2.5}, "Zn 3d": {"electrons_per_atom": 9.9, "centre_eV": -7.33, "lower_mark_eV": -7.4, "upper_mark_eV": -7.3}, "Al 3p": {"electrons_per_atom": 2.9, "centre_eV": -2.16, "lower_mark_eV": -4.8, "upper_mark_eV": -0.7}}, "states_at_the_fermi_level_per_eV_per_atom": 0.65, "mean_states_per_eV_per_atom_in_ranges_from_the_fermi_level": {"−1.5 to 0 eV": 0.61, "−0.3 to 0 eV": 0.56, "0 to 0.3 eV": 0.73, "0 to 1.5 eV": 0.83}, "shares_at_the_fermi_level_percent": {"Sc 3d": 79, "Al 3p": 5, "Cu 3d": 4, "the rest": 12}, "states_at_the_fermi_level_per_eV_per_atom_of_its_element": {"Sc 3d": 1.03, "Cu 3d": 0.23, "Zn 3d": 0.013, "Al 3p": 0.13}}, "structure": {"cell": {"a": 4.731, "c": 23.17}, "sites": [["Sc", "6c", 0, 0, 0.1232], ["Sc", "6c", 0, 0, 0.3734], ["Cu", "3a", 0, 0, 0], ["Zn", "3b", 0, 0, 0.5], ["Al", "6c", 0, 0, 0.2491]], "relaxed_in": "r²SCAN", "starting_structure": "a calculated one from the Alexandria database"}, "ground_state": {"method": "r²SCAN", "program": "our DFT code", "energy_above_hull_meV_per_atom": 30, "magnetic_order": "none"}, "notes_on_the_results": {"notes": ["Within 1.5 eV of the Fermi level the density of states, per eV and atom and averaged over about 0.1 eV, is highest (1.24) at +1.15 eV. Within 1.5 eV of the Fermi level it is lowest (0.46) at +0.65 eV."]}, "run_times": {"this_property": ["Our DFT code, r²SCAN single point with density of states (8 atoms, 9×9×9 k-mesh, 16×16×16 k-mesh for the density of states): 22 s on 16 vCPUs (AMD EPYC)."]}}